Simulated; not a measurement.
{"formula": "CaBi2O4", "space_group": "C2/c", "property": "point defect", "of": {"defect": "interstitial O"}, "method": {"name": "HSE06 supercell at one k-point, with the atoms held where r²SCAN left them after a search in PBEsol, and corrected for its size", "program": "VASP 6.6.1, with our DFT code for the band gap and the permittivities, and pydefect 0.10.1 for the correction", "known_error": "This sort of defect wasn't checked systematically, but donors' levels deeper than 0.1 eV were 0.3 eV from measured ones on average, and anion vacancies' 0.5 eV; it binds localised holes less deeply than our study in r²SCAN, by up to 2 eV in the widest gaps."}, "notes": ["Charges from +2 to −2 were calculated, in a supercell of 56 atoms whose images lie 10.2 Å apart. There, at one mean-value k-point, away from Γ, VASP relaxed 17 defect structures with PBEsol, and then, with r²SCAN, the best at each charge that the defect held. A relaxation stops, often at its first step in the second functional, once it is predicted to gain under 4 meV more in the first or 8 meV in the second, and that gain is counted. One that runs out of steps may have up to 50 meV left. The size correction (after Kumagai and Oba) uses a static permittivity of 8 to 23 by axis.", "Each charge's spin was chosen in PBEsol, at a k-point that splits degenerate levels, so a higher one may be the true one. Only its likeliest places were calculated, so a lower one may have been missed. Only the nearest neighbours are listed, so longer bonds may be left out.", "In such a compound of Bi, HSE06's gap may be too wide as well as too narrow, and the levels' depths err with it.", "The remaining notes are on the crystal's structure and ground state.", "With spin–orbit coupling a gap in r²SCAN is usually too narrow, so it needn't be nearer the real one than the gap without."], "caution": "Some of these results are doubtful; see the notes after them.", "values": {"host_band_gap_eV": 3.67, "stable_charges": [2, 0, -1, -2], "transition_levels": [{"charges": "+2/0", "above_valence_band_eV": 1.38, "below_conduction_band_eV": 2.29}, {"charges": "0/-1", "above_valence_band_eV": 1.68, "below_conduction_band_eV": 1.99}, {"charges": "-1/-2", "above_valence_band_eV": 1.93, "below_conduction_band_eV": 1.74}]}, "structure": {"cell": {"a": 16.814, "b": 11.64, "c": 12.342, "beta": 125.02}, "sites": [["Ca", "8f", 0.0469, 0.1007, 0.4188], ["Ca", "8f", 0.2066, 0.2129, 0.3365], ["Bi", "8f", 0.0624, 0.4065, 0.4395], ["Bi", "8f", 0.0844, 0.26, 0.9888], ["Bi", "8f", 0.1472, 0.0976, 0.7683], ["Bi", "8f", 0.1911, 0.4618, 0.7844], ["O", "8f", 0.004, 0.1069, 0.9242], ["O", "8f", 0.0597, 0.3657, 0.6054], ["O", "8f", 0.0644, 0.2834, 0.1392], ["O", "8f", 0.1019, 0.062, 0.2844], ["O", "8f", 0.1452, 0.2722, 0.4532], ["O", "8f", 0.1873, 0.0826, 0.6356], ["O", "8f", 0.2002, 0.4899, 0.6216], ["O", "8f", 0.2239, 0.1844, 0.1595]], "relaxed_in": "r²SCAN", "starting_structure": "a calculated one from the Materials Project"}, "ground_state": {"method": "r²SCAN", "program": "our DFT code", "energy_above_hull_meV_per_atom": 0, "magnetic_order": "none"}, "notes_on_the_results": {"notes": ["VASP then ran HSE06 on six of the defect's structures and on the perfect cell, with the atoms held. Those are the states that were stable in r²SCAN or might become so, and the hybrid hasn't tested any other charge. The valence-band top is the perfect cell's highest level, moved by r²SCAN's step from its k-point to the true top, and the gap of 3.7 eV is HSE06's by our DFT code. These values leave out spin–orbit coupling, which narrows the ground state's gap by 0.12 eV.", "As the Fermi level rises through the gap, the defect's charge goes from +2 to 0, then −1, then −2. (+2/0) lies 1.38 eV above the valence-band top and 2.29 eV below the conduction-band bottom. It takes more than one electron at once (negative U), and there the charge +1 lies 0.25 eV higher. (0/−1) lies 1.68 eV above the valence-band top and 1.99 eV below the conduction-band bottom. (−1/−2) lies 1.93 eV above the valence-band top and 1.74 eV below the conduction-band bottom.", "Counting from the valence-band top, the study from r²SCAN's energies, in the same gap, has (+2/0) at 1.32 eV; (0/−1) unsettled at 1.75 eV; (−1/−2) at 1.84 eV. That study's energy at a charge of −1 isn't plain r²SCAN's, whose self-interaction tends to spread a carrier. The trapped hole's energy is taken from its orbital, as calculated in the same structure without that carrier.", "At a charge of −2, it has 3 Bi at 2.30 to 2.46 Å and 1 O at 2.61 Å. At a charge of −1, with one unpaired electron and 57% of the atoms' spin on two O, it has 2 Bi at 2.20 to 2.25 Å. At a charge of 0, it has 2 Bi at 2.14 Å. At a charge of +2, it has 2 Bi at 2.14 Å, and 2 O atoms have moved 0.8 Å off their sites.", "With self-interaction taken out, the study in r²SCAN traps a hole 1.84 eV from the valence-band top, at a charge of −1. Methods can differ by half an eV or more on such a carrier, even on one structure.", "The remaining notes are on the crystal's structure and ground state.", "Learned potentials relaxed some other structures of this formula and put them higher, and DFT didn't calculate them, so one may still be lower.", "The ground state's band edges weren't searched for again with spin–orbit coupling, so its gap with that may be too wide.", "Without spin–orbit coupling, a wide gap in r²SCAN of an oxide of Bi is typically within about 10% of the measured edge of absorption."]}, "run_times": {"this_property": ["Our DFT code, r²SCAN single point (56 atoms, 12 k-points): 10 s on 16 vCPUs (AMD EPYC).", "Our DFT code, HSE06 single point with band energies (56 atoms, 9 k-points, bands at 1 k-point): 4.9 min on 32 vCPUs (AMD EPYC).", "Our DFT code, r²SCAN single point with band energies (56 atoms, 3×3×3 k-mesh, bands at 4 k-points): 23 s on 16 vCPUs (AMD EPYC).", "Our DFT code, r²SCAN DFPT Γ-point phonons, permittivity and Born charges with their ground state (56 atoms, 12 k-points, further k-points of its own for the field's response): 6.2 min on 16 vCPUs (AMD EPYC).", "pydefect, finite-size charge corrections, 28 runs: 2 to 5 s each on 4 vCPUs, summing to 79 s.", "Its runs, timed or not, include those on the perfect crystal, and the semilocal search for the defect's structures."]}}